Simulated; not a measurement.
{"formula": "La2Ti2O7", "space_group": "Fd-3m", "property": "band gap under pressure", "method": {"name": "r²SCAN, from cells of slightly less and more volume with the shape and atoms relaxed, at 0 K", "program": "dft", "known_error": "In our tests of r²SCAN on nine mostly stiff crystals without moments, the gap's dE/d ln V was on average 1.0 eV from the measured one and its dE/dP 7 meV per GPa, though a soft crystal's error per GPa can be many times that."}, "notes": ["The remaining notes are on the crystal's structure and ground state.", "In a wide-gap oxide of Ti, V, Nb, Ta, Mo or W, the gap in r²SCAN is typically 0 to 15% below the measured edge of absorption, by our tests."], "caution": "The crystal's structure or ground state is in some doubt; see the notes after the results.", "values": {"gap_slope_with_pressure_meV_per_GPa": 14.6, "gap_slope_with_log_volume_eV": -2.77, "least_direct_gap_slope_with_log_volume_eV": -2.77, "hydrostatic_bulk_modulus_GPa": 189}, "structure": {"origin_choice": 2, "cell": {"a": 10.428}, "sites": [["La", "16c", 0, 0, 0], ["Ti", "16d", 0.5, 0.5, 0.5], ["O", "8a", 0.125, 0.125, 0.125], ["O", "48f", 0.428, 0.125, 0.125]], "relaxed_in": "r²SCAN", "starting_structure": "a calculated one from the Open Quantum Materials Database"}, "ground_state": {"method": "r²SCAN", "program": "dft", "energy_above_hull_meV_per_atom": 62, "band_gap_eV": 3.27, "magnetic_order": "none"}, "notes_on_the_results": {"notes": ["With 2% less and more volume (steps of 0.02 in ln V), and the shape and atoms relaxed, the pressure changes by +3.95 and −3.62 GPa, which is a bulk modulus of 189 GPa.", "The r²SCAN gap changes by +55 meV when squeezed and by −55 meV when stretched, so dE/d ln V is −2.77 eV and dE/dP is 14.6 meV per GPa.", "The gap stays direct, so the least direct gap has nearly the same slope.", "The remaining notes are on the crystal's structure and ground state.", "The crystal lies 62 meV per atom above another structure of this formula, a measured one (COD 1001022) in space group P2_1."]}, "run_times": {"this_property": ["r²SCAN relaxation in a fixed cell, 3 runs (22 atoms, 5×5×5 k-mesh): from 5 s (1 step) to 13 s (3 steps) on 16 vCPUs (AMD EPYC), summing to 29 s.", "r²SCAN single point with band energies, 3 runs (22 atoms, bands at 8 k-points): from 10 s (3×3×3 k-mesh) to 11 s (4×4×4 k-mesh) on 4 vCPUs (AMD EPYC), summing to 31 s.", "Together these used 9.8 vCPU-minutes."]}}